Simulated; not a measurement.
{"formula": "NiNb2O6", "space_group": "P-1", "property": "orbital make-up of the electronic states", "method": {"name": "r²SCAN+U (U = 2.4 eV on Ni), with Löwdin's projections of the states", "program": "our DFT code", "known_error": "In our tests on eleven compounds of Cr to Ni, VASP's U, which acts on other orbitals than our DFT code's, gave the d states 1 to 9 points more of the valence edge, in one made the lowest empty state another band's, and moved the d states' centre up by up to 0.4 eV and the anion's p down by up to 0.6 in the five where those were compared, while another choice of orbitals often changes a share by 10 to 60% of itself."}, "notes": ["Our DFT code projects the states on free atoms' orbitals, made orthogonal by Löwdin's method, and our own script averages over energy, so counts and shares are approximate.", "A shell's centre is the mean energy of the middle 80% of its filled states, over all its element's atoms, and its marks are the means around their 10% and 90% points. Its count includes its share of the bonds, so a formally empty shell has one too.", "What a shell has below the lowest energy that is counted, as in the 2s bands of N, O and F, is left out, so its count can be short.", "Energies are from the valence-band top, and states are counted down to −12 eV. A shell may have gaps between its marks, so its centre is a mean and needn't be a level. Weight in a distant band can pull a mark far out, and the centre too.", "The U lowers the filled states of the shell that it acts on and raises the empty ones, so these figures depend on its size.", "The shares of the highest filled and the lowest empty state are means over any states that are degenerate with them. Those within 0.3 eV can differ, since a flatter band nearby can outweigh that state.", "The rest of the states lies in shells that aren't named, such as most elements' outer s, or in no orbital, as between the atoms. Most metals' empty p shells aren't projected on, so their neighbours' counts and shares take in part of that weight.", "The remaining notes are on the crystal's structure and ground state.", "In our tests on oxides of divalent Mn or Ni, the gap in r²SCAN with a U was mostly too narrow, by up to 1.8 eV.", "r²SCAN+U can choose the wrong magnetic order, or give one to a crystal that really has none."], "caution": "The crystal's structure or ground state is in some doubt; see the notes after the results.", "values": {"filled_shells": {"Ni 3d": {"electrons_per_atom": 8.1, "centre_eV": -2.39, "lower_mark_eV": -5.0, "upper_mark_eV": -0.7}, "Nb 4d": {"electrons_per_atom": 2.6, "centre_eV": -3.98, "lower_mark_eV": -5.5, "upper_mark_eV": -1.6}, "O 2p": {"electrons_per_atom": 4.9, "centre_eV": -2.94, "lower_mark_eV": -5.2, "upper_mark_eV": -1.0}}, "shares_within_0.3_eV_of_the_valence_band_top_percent": {"O 2p": 60, "Ni 3d": 32, "Nb 4d": 5, "the rest": 3}, "shares_within_0.3_eV_of_the_conduction_band_bottom_percent": {"Nb 4d": 63, "Ni 3d": 17, "O 2p": 13, "the rest": 7}, "shares_of_the_highest_filled_state_percent": {"O 2p": 66, "Ni 3d": 26, "Nb 4d": 5, "the rest": 3}, "shares_of_the_lowest_empty_state_percent": {"Nb 4d": 64, "O 2p": 15, "Ni 3d": 14, "the rest": 8}, "other_spins_edge_below_the_valence_band_top_eV": 0.17, "other_spins_edge_above_the_conduction_band_bottom_eV": 0.16, "top_and_bottom_have_opposite_spins": true}, "structure": {"cell": {"a": 5.011, "b": 7.447, "c": 9.219, "alpha": 102.29, "beta": 90.07, "gamma": 94.51}, "sites": [["Ni", "1a", 0, 0, 0], ["Ni", "2i", 0.0031, 0.9918, 0.3335], ["Nb", "2i", 0.1037, 0.5779, 0.7624], ["Nb", "2i", 0.4564, 0.7209, 0.1078], ["Nb", "2i", 0.4573, 0.7195, 0.4691], ["O", "2i", 0.1029, 0.8245, 0.8014], ["O", "2i", 0.1668, 0.8577, 0.4836], ["O", "2i", 0.1666, 0.8581, 0.1427], ["O", "2i", 0.2387, 0.5374, 0.2567], ["O", "2i", 0.2863, 0.5221, 0.5793], ["O", "2i", 0.288, 0.5251, 0.9273], ["O", "2i", 0.3304, 0.1595, 0.9964], ["O", "2i", 0.3337, 0.1636, 0.3823], ["O", "2i", 0.3404, 0.2121, 0.7]], "relaxed_in": "r²SCAN+U (U = 2.4 eV on Ni)", "starting_structure": "a guess, made by putting other elements into another crystal's structure, and relaxing or resizing it with learned potentials"}, "ground_state": {"method": "r²SCAN+U", "program": "our DFT code", "energy_above_hull_meV_per_atom": 79, "magnetic_order": "ferromagnetic", "kind_of_order_is_decided_in_this_method": false}, "notes_on_the_results": {"notes": ["The remaining notes are on the crystal's structure and ground state.", "The crystal lies 79 meV per atom above another structure of this formula, a measured one (COD 2002316) in space group Pbcn.", "The magnetic order is undecided, since the lowest states are too close to rank with confidence.", "The gap depends on the order: in r²SCAN+U and on the same k-points, another state, with opposed spins and no net moment, has a gap that is 0.07 eV wider."]}, "run_times": {"this_property": ["Our DFT code, r²SCAN+U single point with density of states (27 atoms, 60 k-points, 528-point k-mesh for the density of states, spin-polarised): 3.0 min on 16 vCPUs (AMD EPYC)."]}}